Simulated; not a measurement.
{"formula": "AuSbF6", "space_group": "Fm-3m", "property": "spin–orbit splittings at the band edges", "method": {"name": "r²SCAN with spin–orbit coupling", "program": "dft", "known_error": "In our tests on 11 semiconductors with no atom heavier than tellurium, r²SCAN's split-off energies were typically 5% under the measured ones (in Carrier and Wei, arXiv:cond-mat/0403409), while its gaps are usually too narrow, and its spin splittings have had only one test against measurement (Sakano et al., arXiv:1205.3005)."}, "notes": ["The bands, and so the gap, were made self-consistent with spin–orbit coupling, with no atom moved.", "The crystal has an inversion, which with time reversal keeps every level twofold, so no band's spins are split.", "Coordinates of k are in the reciprocal axes of the conventional cell.", "The remaining notes are on the crystal's structure and ground state.", "With spin–orbit coupling a gap in r²SCAN is usually too narrow, so it needn't be nearer the real one than the gap without."], "caution": "The crystal's structure or ground state is in some doubt; see the notes after the results.", "values": {"r²SCAN_gap_without_the_coupling_eV": 0.79, "r²SCAN_gap_with_the_coupling_eV": 0.45, "valence_top_at": "near k = (0.8, 0, 0)", "conduction_bottom_at": "Γ", "valence_spin_splitting_meV": 0, "valence_spin_splitting_coefficient_α_eV_Å": 0, "conduction_spin_splitting_meV": 0, "conduction_spin_splitting_coefficient_α_eV_Å": 0}, "structure": {"cell": {"a": 8.735}, "sites": [["Au", "4a", 0, 0, 0], ["Sb", "4b", 0.5, 0.5, 0.5], ["F", "24e", 0.2821, 0, 0]], "relaxed_in": "r²SCAN", "starting_structure": "a calculated one from the Alexandria database"}, "ground_state": {"method": "r²SCAN", "program": "dft", "energy_above_hull_meV_per_atom": 83, "magnetic_order": "none"}, "notes_on_the_results": {"notes": ["Without the coupling, neither edge is a threefold level that lies clear of the other bands, so no split-off energy is given.", "The remaining notes are on the crystal's structure and ground state.", "In our tests on compounds of Rh, Ir, Pd, Pt or Au with oxygen or a halogen, so narrow a gap in r²SCAN was typically 45 to 65% narrower than HSE06's, which may itself be too wide."]}, "run_times": {"this_property": ["r²SCAN+SOC single point with band energies (8 atoms, 5×5×5 k-mesh, with a search for the band edges over many further k-points): 6 s on 16 vCPUs (AMD EPYC)."]}}